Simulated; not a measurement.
{"series": "Core levels after a step on α-cristobalite SiO₂(101) with 4.9 single silanols per nm²: first SiHCl₃ binds at O–H and loses Cl as HCl; and in this step HY replaces the grafted group's Cl with Y, releasing HCl", "what_changes": "the molecule HY", "about": "These values are gathered from the members' own records, and the series may have further members that aren't given here. A pair of members is compared in the methods that have both. The methods disagree on it if two put it in opposite orders, each by more than any stated margin, and it's otherwise too close to tell if one is within that margin. Signs are counted likewise. A percentage is null where the mean size is within the margin. Agreement between methods doesn't show that they're right.", "quantities": [{"quantity": "Si 2p3/2 binding energy from the clean face's vacuum level, in eV", "methods_and_checks": ["Plane-wave PAW DFT in VASP 6.6.1, as the difference of total energies with and without a core hole, corrected on a surface for the hole's periodic images. Each functional takes the same structure, which r²SCAN+rVV10 in our DFT code relaxed, mostly from a learned potential's proposal. Each element's binding energies are tied to one measured line, so the functionals' agreement on their size shows little, and it's their changes between members that test them. The runs have a frozen core, and on our test molecules r²SCAN's 2p shifts of Al, Si, P and S were on average 6 to 7% larger than all-electron PySCF's, by up to 0.6 eV, and some metals' were off by as large a share or more. A small shift whose initial- and final-state parts nearly cancel can be off by a larger one. A member with unlike atoms of an element gives the sort that its note names. Unless the quantity names an element, that atom can be of another element from one member to the next, as the one that binds comes first. Outside metals each face has its own zero, its vacuum level, so a change of binding energy between faces includes that of their potentials, and spectra wouldn't show it as it stands. Members can differ in their site and coverage, and their own records have the known errors."], "members": [{"member": "H₂O", "note": "2p3/2 of Si in ClH2OSi, bonded to H, O and Cl, and to O of the surface; its sort is unchecked against measurements", "r²SCAN": 108.49, "HSE06": 108.55, "PBEsol": 108.31}, {"member": "NH₃", "note": "2p3/2 of Si in ClH3NSi, bonded to H, N and Cl, and to O of the surface; its sort is unchecked against measurements", "r²SCAN": 108.45, "HSE06": 108.5, "PBEsol": 108.29}], "agreement": {"margin": 0.1, "all methods": {"on_each_member's_sign": {"agree": 2, "disagree": 0}, "on_each_pair's_order": {"agree": 0, "disagree": 0, "too_close_to_tell": 1}}, "HSE06 against r²SCAN": {"on_each_member's_sign": {"agree": 2, "disagree": 0}, "on_each_pair's_order": {"agree": 0, "disagree": 0, "too_close_to_tell": 1}, "mean_difference": 0.055, "mean_absolute_difference_as_percent_of_the_mean_size": 0.1, "mean_absolute_difference_in_changes_between_members_as_percent_of_their_mean_size": null}, "PBEsol against r²SCAN": {"on_each_member's_sign": {"agree": 2, "disagree": 0}, "on_each_pair's_order": {"agree": 0, "disagree": 0, "too_close_to_tell": 1}, "mean_difference": -0.17, "mean_absolute_difference_as_percent_of_the_mean_size": 0.2, "mean_absolute_difference_in_changes_between_members_as_percent_of_their_mean_size": null}}}, {"quantity": "Cl 2p3/2 binding energy from the clean face's vacuum level, in eV", "methods_and_checks": ["Plane-wave PAW DFT in VASP 6.6.1, as the difference of total energies with and without a core hole, corrected on a surface for the hole's periodic images. Each functional takes the same structure, which r²SCAN+rVV10 in our DFT code relaxed, mostly from a learned potential's proposal. Each element's binding energies are tied to one measured line, so the functionals' agreement on their size shows little, and it's their changes between members that test them. The runs have a frozen core, and on our test molecules r²SCAN's 2p shifts of Al, Si, P and S were on average 6 to 7% larger than all-electron PySCF's, by up to 0.6 eV, and some metals' were off by as large a share or more. A small shift whose initial- and final-state parts nearly cancel can be off by a larger one. A member with unlike atoms of an element gives the sort that its note names. Unless the quantity names an element, that atom can be of another element from one member to the next, as the one that binds comes first. Outside metals each face has its own zero, its vacuum level, so a change of binding energy between faces includes that of their potentials, and spectra wouldn't show it as it stands. Members can differ in their site and coverage, and their own records have the known errors."], "members": [{"member": "H₂O", "note": "2p3/2 of Cl in ClH2OSi, bonded to Si; its sort is unchecked against measurements", "r²SCAN": 205.77, "HSE06": 205.78, "PBEsol": 205.75}, {"member": "NH₃", "note": "2p3/2 of Cl in ClH3NSi, bonded to Si; its sort is unchecked against measurements", "r²SCAN": 206.0, "HSE06": 206.0, "PBEsol": 205.97}], "agreement": {"margin": 0.1, "all methods": {"on_each_member's_sign": {"agree": 2, "disagree": 0}, "on_each_pair's_order": {"agree": 1, "disagree": 0}}, "HSE06 against r²SCAN": {"on_each_member's_sign": {"agree": 2, "disagree": 0}, "on_each_pair's_order": {"agree": 1, "disagree": 0}, "mean_difference": 0.005, "mean_absolute_difference_as_percent_of_the_mean_size": 0.0, "mean_absolute_difference_in_changes_between_members_as_percent_of_their_mean_size": 4.3}, "PBEsol against r²SCAN": {"on_each_member's_sign": {"agree": 2, "disagree": 0}, "on_each_pair's_order": {"agree": 1, "disagree": 0}, "mean_difference": -0.025, "mean_absolute_difference_as_percent_of_the_mean_size": 0.0, "mean_absolute_difference_in_changes_between_members_as_percent_of_their_mean_size": 4.3}}}, {"quantity": "shift from the substrate's own line, of a surface atom that the species has changed, in eV", "methods_and_checks": ["Plane-wave PAW DFT in VASP 6.6.1, as the difference of total energies with and without a core hole, corrected on a surface for the hole's periodic images. Each functional takes the same structure, which r²SCAN+rVV10 in our DFT code relaxed, mostly from a learned potential's proposal. Each element's binding energies are tied to one measured line, so the functionals' agreement on their size shows little, and it's their changes between members that test them. The runs have a frozen core, and on our test molecules r²SCAN's 2p shifts of Al, Si, P and S were on average 6 to 7% larger than all-electron PySCF's, by up to 0.6 eV, and some metals' were off by as large a share or more. A small shift whose initial- and final-state parts nearly cancel can be off by a larger one. A member with unlike atoms of an element gives the sort that its note names. Unless the quantity names an element, that atom can be of another element from one member to the next, as the one that binds comes first. Outside metals each face has its own zero, its vacuum level, so a change of binding energy between faces includes that of their potentials, and spectra wouldn't show it as it stands. Members can differ in their site and coverage, and their own records have the known errors."], "members": [{"member": "H₂O", "note": "1s of surface O bonded to Si, and to Si of the species; its sort is unchecked against measurements", "r²SCAN": 0.14, "HSE06": 0.12, "PBEsol": 0.16}, {"member": "NH₃", "note": "1s of surface O bonded to Si, and to Si of the species; its sort is unchecked against measurements", "r²SCAN": 0.28, "HSE06": 0.26, "PBEsol": 0.31}], "agreement": {"margin": 0.1, "all methods": {"on_each_member's_sign": {"agree": 2, "disagree": 0}, "on_each_pair's_order": {"agree": 1, "disagree": 0}}, "HSE06 against r²SCAN": {"on_each_member's_sign": {"agree": 2, "disagree": 0}, "on_each_pair's_order": {"agree": 1, "disagree": 0}, "mean_difference": -0.02, "mean_absolute_difference_as_percent_of_the_mean_size": 9.5, "mean_absolute_difference_in_changes_between_members_as_percent_of_their_mean_size": 0.0}, "PBEsol against r²SCAN": {"on_each_member's_sign": {"agree": 2, "disagree": 0}, "on_each_pair's_order": {"agree": 1, "disagree": 0}, "mean_difference": 0.025, "mean_absolute_difference_as_percent_of_the_mean_size": 11.9, "mean_absolute_difference_in_changes_between_members_as_percent_of_their_mean_size": 7.1}}}]}